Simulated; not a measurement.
{"formula": "Ti3Fe2Ru", "space_group": "P4/mmm", "property": "relaxed structure and formation energy", "method": {"name": "r²SCAN", "program": "dft", "known_error": "On magnetic metals in our tests, it missed measured formation enthalpies by 0.08 eV per atom and volumes by 2% on average. Its competing phases and elements may have used any of our builds. Put on one zero, their energies agreed within 0.13 meV per atom in nine of ten, but about one magnetic run in fifty ended in another state."}, "notes": ["A learned potential took the relaxation's first steps, and DFT finished it. No distortion of lower symmetry was looked for, except any that an order of spins or orbitals brings, so the crystal may be unstable against one.", "The hull is built from a list of measured and predicted phases of these elements, in the same method. Most of those were relaxed by a learned potential and then loosely by DFT, which in a few left the potential's cell as it was.", "In our tests the cohesive energies of 22 transition metals missed by 0.4 eV per atom on average, and a compound carries its elements' errors in proportion.", "The states at the Fermi level are averaged over about 0.1 eV.", "A label such as Ti1 counts that element's sites, in the structure's order.", "The formation energy is relative to ω-Ti (lower in r²SCAN than its usual form), ferromagnetic bcc Fe and hcp Ru.", "Our list of phases has no other structure of this formula, so none was compared.", "r²SCAN puts the magnetic metals Cr, Fe and Co too low in energy beside many of their compounds, so one that has been made can seem unstable, most of all where that element is among its competing phases. In our tests, the formation energies of CoSb, Co₂P, Zr₂Co, HfCo₂, FeGe, FeSi and Cr₃Si lay about 0.1 to 0.2 eV per atom above measured ones, but those of Pt's alloys with Cr or Fe (CrPt₃, FePt, FePt₃ and Fe₃Pt) lay about as far below.", "r²SCAN can give a metal moments that are too large, or that the real one lacks, and can choose the wrong order."], "caution": "Some of these results are doubtful; see the notes after them.", "structure": {"cell": {"a": 3.005, "c": 8.941}, "sites": [["Ti", "1a", 0, 0, 0], ["Ti", "2g", 0, 0, 0.3263], ["Fe", "2h", 0.5, 0.5, 0.164], ["Ru", "1d", 0.5, 0.5, 0.5]], "relaxed_in": "r²SCAN", "before_relaxation": {"source": "a calculated one from the Alexandria database", "space_group": "P4/mmm", "cell": {"a": 2.998, "c": 9.018}, "sites": [["Ti", "1a", 0, 0, 0], ["Ti", "2g", 0, 0, 0.3259], ["Fe", "2h", 0.5, 0.5, 0.163], ["Ru", "1d", 0.5, 0.5, 0.5]]}}, "values": {"formation_energy_eV_per_atom": -0.417, "energy_above_hull_meV_per_atom": 15, "cohesive_energy_eV_per_atom": 5.36, "band_gap_eV": 0.0, "states_at_fermi_level_per_eV_per_atom": 0.37, "unenhanced_sommerfeld_coefficient_mJ_per_K2_per_mol_of_atoms": 0.88, "density_g_per_cm3": 7.33, "volume_Å3_per_atom": 13.46, "magnetic_order": "antiferromagnetic", "kind_of_order_is_decided_in_this_method": false, "net_moment_μB_per_formula_unit": 0.0, "dimensions_of_bonding": 3, "is_polar": false, "nearest_neighbours_Å": {"Ti–Fe": 2.57, "Ti–Ru": 2.63}, "neighbours": {"Ti1": "8 Fe at 2.58 Å and 6 Ti (2 at 2.92 and 4 at 3.01 Å)", "Ti2": "4 Fe at 2.57 Å, 4 Ru at 2.63 Å and 6 Ti (1 at 2.92, 4 at 3.01 and 1 at 3.11 Å)", "Fe": "8 Ti (4 at 2.57 and 4 at 2.58 Å), 5 Fe (1 at 2.93 and 4 at 3.01 Å) and 1 Ru at 3.00 Å", "Ru": "8 Ti at 2.63 Å, 2 Fe at 3.00 Å and 4 Ru at 3.01 Å"}, "lowest_mixture_of_other_formulas": [{"formula": "TiFe", "space_group": "Pm-3m", "share_of_atoms": 0.667, "formation_energy_eV_per_atom": -0.228, "structure_is_from": "the Materials Project"}, {"formula": "TiRu", "space_group": "Pm-3m", "share_of_atoms": 0.333, "formation_energy_eV_per_atom": -0.839, "structure_is_from": "the Materials Project"}], "energy_above_that_mixture_meV_per_atom": 15}, "notes_on_the_results": {"notes": ["The magnetic order is undecided, since the lowest states are too close to rank with confidence."]}, "run_times": {"relaxation_and_ground_state": ["The learned potential PET-OMat, first guess at the structure, which DFT may not use (6 atoms): 10 s on 4 vCPUs (AMD EPYC).", "r²SCAN single point, 4 runs (6 atoms, spin-polarised): from 13 s (128 k-points) to 29 s (588 k-points, light settings) on 4 vCPUs (AMD EPYC), summing to 93 s.", "r²SCAN relaxation, 5 runs (spin-polarised): from 12 s (6 atoms, 486 k-points, 6 steps) to 28 s (12 atoms, 512 k-points, 5 steps) on 16 vCPUs (AMD EPYC), summing to 1.7 min.", "r²SCAN relaxation, 3 runs (6 atoms, 432 k-points, 5 steps): from 13 s to 39 s (spin-polarised) on 4 vCPUs (AMD EPYC), summing to 78 s.", "r²SCAN single point, 21 runs: from 5 s (6 atoms, 486 k-points, light settings) to 52 s (6 atoms, 1,024 k-points, spin-polarised) on 4 vCPUs (AMD EPYC), summing to 6.6 min.", "r²SCAN single point, 7 runs (12 atoms, spin-polarised): from 13 s (294 k-points, light settings) to 35 s (400 k-points, light settings) on 16 vCPUs (AMD EPYC), summing to 2.7 min.", "r²SCAN single point with band energies (12 atoms, 512 k-points, bands at 155 k-points, spin-polarised): 59 s on 16 vCPUs (Intel Xeon).", "Together these used 2.1 vCPU-hours."]}}